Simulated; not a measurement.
{"material": "amorphous SiO₂/largely crystalline HfO₂ with an oxide layer of 75% Pr and 25% Zr", "family": "dipole layers between amorphous silica and largely crystalline hafnia", "design": {"dopant": "Zr", "codopant": "Pr", "share": 75}, "added_cations_1e14_per_cm2": {"Pr": 5.44, "Zr": 1.81}, "method": "Learned potentials made this structure. NEP89 quenched the two films, and PET-MAD relaxed them, and then, with every mass set to 25 u, melted the middle of the stack at 5000 K, held it at 3200 K for 4.5 ps, cooled it to 1400 K in 9 ps and then to 100 K, and relaxed it. r²SCAN in our DFT code at 500 eV (PAW, Γ point, dipole correction) then relaxed it for up to 12 steps, towards 0.12 eV/Å. Atoms tagged 0 stayed where the potentials put them, and those tagged 2 moved as one body. The undoped stacks' and crystalline oxides' values were calculated beforehand in our DFT code, with the same PAW files. A threshold shift is the vacuum step of a blank, which is the same stack with a layer of HfO₂, less this stack's. The learned potential is poor for open 4f shells, so it melted La in place of Pr, and only the DFT relaxation tells the two apart. There Pr is trivalent, with its 4f electrons held in the core, so their levels are left out of the gap.", "check_against_measurements": "This method missed its check: for six elements, differences between mean shifts were 0.32 V off, where 0.25 was allowed and predicting no change gives 0.44. That supports a large change's direction, and not its size. The other quantities are unchecked. No measured shift was compared for Pr. No measured shift was compared for Zr.", "limits": "There is no silicon channel, gate metal or fixed charge, and the layer was put at the interface by hand. The potentials have no explicit long-range electrostatics. PET-MAD's energies favour large dipoles more than r²SCAN's do, so it probably exaggerates differences between layers. The slab's free faces can set its gap. The melt's height is fixed by an assumed volume for each oxide, which the added thickness mostly repeats.", "note": "This is one small glass. Its step scatters from glass to glass by 0.6 to 1.2 V, depending on the layer, so only the mean of many is a prediction. A state's shares are as our DFT code divides it among the atoms, and another division would give other shares.", "caution": "Some of these results are doubtful; see the notes after them.", "zero_of_the_shifts": "The blank only adds HfO₂ to HfO₂, which should shift nothing, yet its vacuum step lies 0.26 ± 0.05 V from that of the stack with no layer, for an unknown cause. So the zero of these shifts is unsure by about that much, and those from the blank were mostly more negative than the measured ones.", "threshold_shift_of_all_cells_V": {"mean": -0.411, "standard_error": 0.062, "cells": 128, "mean_from_the_stack_with_no_layer": -0.146}, "r2SCAN": {"vacuum_step_hafnia_less_silica_eV": -0.982, "slab_gap_eV": 3.9, "highest_filled_state_shares": {"O": 0.93, "Si": 0.02, "Hf": 0.01, "Pr": 0.04, "Zr": 0.0}, "lowest_empty_state_shares": {"O": 0.42, "Si": 0.0, "Hf": 0.5, "Pr": 0.08, "Zr": 0.01}, "threshold_shift_V": -0.636, "largest_force_left_eV_per_angstrom": 0.628, "dopants": {"Pr": {"effective_coordination_number": 5.76, "oxygen_bond_angstrom": 2.445, "share_of_its_oxygens_on_Si": 0.37, "share_of_its_oxygens_on_Hf": 0.7}, "Zr": {"effective_coordination_number": 5.2, "oxygen_bond_angstrom": 2.084, "share_of_its_oxygens_on_Si": 0.42, "share_of_its_oxygens_on_Hf": 0.67}}, "Si_O_Si_bridges": 40, "oxygens_on_one_Si": 15, "O_O_bonds": 0}, "structure_from_the_learned_potentials": {"cell_angstrom": [10.5, 10.5, 30.0], "elements": "O O O O O O Si Si O Si Si O Si Si O O O Si O O O O O Si O Si O O O O O O Si O O Si Si Si O Si O O O O Si O O O Si O O Si Si Si O Si O O O Si O Si O O O Si O O O Si O O O Hf O Hf O O Hf O O O O O Hf Hf O O O O O O Hf O Hf O O O O Hf O O O O O O Hf Hf Hf Hf O O Hf O O O Hf Hf O O O Hf O O O Hf Hf Hf O Hf O O O Hf Hf O O Hf O O O O O Hf Pr O Pr O O Pr Zr O O O O O Pr Zr O O O O Pr O Pr", "tags": "010010110101110000001111100001100101110110010101000011100010001111111111211221122212122212112112111122211112121122222122212122222121121112112111111111111111111111111", "positions_angstrom": [[6.141, 8.973, 7.627], [2.332, 4.036, 12.787], [9.391, 1.949, 9.386], [10.166, 5.298, 6.58], [0.902, 7.648, 10.178], [6.963, 2.756, 8.739], [8.351, 3.199, 9.502], [0.995, 7.795, 14.228], [1.742, 6.793, 5.808], [4.738, 8.9, 10.793], [8.683, 5.002, 7.187], [6.66, 1.084, 12.876], [3.348, 5.293, 12.528], [3.072, 8.65, 17.818], [5.403, 3.307, 6.781], [3.148, 7.397, 7.985], [1.824, 9.548, 8.31], [3.17, 6.574, 6.581], [3.683, 3.306, 8.759], [4.172, 9.455, 9.376], [4.436, 5.185, 13.649], [2.465, 8.465, 14.039], [6.173, 9.474, 11.254], [3.382, 3.178, 10.309], [6.387, 5.182, 11.138], [0.199, 6.823, 6.331], [8.494, 9.266, 6.903], [4.538, 7.1, 5.852], [6.724, 8.22, 5.331], [0.444, 5.173, 11.358], [8.603, 0.183, 11.414], [7.877, 6.436, 6.965], [0.592, 8.653, 8.897], [1.771, 3.139, 10.437], [10.077, 9.801, 9.38], [9.013, 0.4, 9.87], [0.978, 6.729, 11.511], [2.955, 9.824, 13.279], [7.638, 0.006, 9.141], [7.535, 4.527, 12.085], [3.291, 2.491, 20.197], [3.407, 5.007, 6.832], [8.854, 4.558, 8.76], [2.536, 6.579, 12.027], [5.357, 8.448, 6.27], [0.955, 6.402, 15.117], [4.016, 9.436, 6.612], [4.176, 2.183, 11.207], [8.147, 7.855, 6.121], [7.968, 3.675, 6.501], [6.979, 1.038, 6.793], [7.304, 10.127, 7.614], [0.67, 1.336, 13.591], [5.209, 5.744, 10.243], [4.002, 0.221, 14.13], [4.506, 4.257, 7.748], [0.11, 7.644, 7.733], [5.345, 5.358, 8.661], [7.068, 3.636, 13.407], [3.329, 9.028, 8.06], [9.567, 7.525, 5.353], [6.842, 2.643, 7.129], [8.2, 3.429, 11.078], [9.67, 0.768, 13.959], [0.216, 2.592, 12.54], [7.247, 10.202, 12.241], [4.912, 7.274, 10.559], [0.287, 7.429, 12.78], [3.905, 4.817, 10.886], [1.066, 3.724, 11.772], [8.494, 5.633, 12.658], [9.694, 10.39, 16.886], [10.321, 3.748, 24.667], [7.797, 0.473, 17.648], [8.62, 9.885, 19.257], [10.32, 10.438, 23.142], [5.07, 9.32, 22.854], [9.149, 3.082, 15.402], [5.21, 6.237, 20.198], [5.069, 6.598, 22.655], [5.07, 4.068, 22.845], [6.818, 3.749, 24.664], [8.4, 6.064, 18.911], [8.57, 9.323, 22.849], [8.606, 7.034, 20.641], [6.82, 5.187, 23.135], [10.322, 6.554, 24.607], [10.318, 1.305, 24.618], [5.602, 6.699, 18.253], [1.569, 9.318, 22.85], [1.445, 5.934, 19.281], [3.265, 5.435, 20.999], [1.569, 7.846, 24.239], [1.209, 0.624, 18.663], [2.612, 4.214, 19.406], [8.571, 4.073, 22.853], [8.03, 2.981, 20.446], [3.392, 10.474, 20.998], [7.327, 0.831, 15.661], [5.115, 9.416, 20.335], [5.078, 1.347, 22.658], [8.57, 6.6, 22.652], [3.317, 8.994, 24.669], [6.631, 7.926, 20.46], [1.979, 8.669, 19.082], [10.409, 0.355, 21.029], [7.37, 7.026, 17.411], [1.57, 2.599, 24.243], [8.587, 1.041, 20.514], [5.069, 7.847, 24.241], [9.877, 5.332, 20.974], [2.742, 9.77, 16.731], [10.322, 5.185, 23.135], [3.32, 6.552, 24.611], [1.574, 6.595, 22.653], [10.318, 8.995, 24.666], [3.32, 10.432, 23.141], [0.021, 9.406, 18.571], [6.819, 6.555, 24.61], [6.82, 8.996, 24.667], [8.571, 1.353, 22.658], [1.763, 1.23, 20.452], [1.572, 4.066, 22.849], [1.647, 0.252, 12.854], [3.321, 3.746, 24.666], [3.321, 5.184, 23.136], [8.569, 7.85, 24.237], [5.071, 2.601, 24.24], [3.322, 1.304, 24.61], [9.465, 4.088, 19.422], [1.566, 1.346, 22.66], [6.72, 0.231, 21.028], [3.882, 7.828, 20.621], [6.82, 10.438, 23.142], [8.082, 1.949, 14.217], [9.049, 1.941, 18.539], [10.457, 7.694, 17.591], [8.57, 2.6, 24.244], [3.0, 7.118, 17.241], [6.708, 5.243, 21.039], [6.824, 1.306, 24.618], [10.349, 8.029, 20.44], [4.496, 9.261, 18.451], [1.864, 7.272, 20.622], [8.891, 5.326, 14.833], [7.201, 9.094, 17.017], [0.438, 2.214, 16.886], [4.676, 4.452, 19.075], [0.785, 3.13, 19.808], [4.63, 0.527, 16.472], [8.703, 9.294, 15.221], [2.392, 4.276, 17.406], [0.08, 8.92, 14.854], [10.186, 4.579, 17.536], [3.646, 9.28, 11.905], [6.114, 1.166, 18.512], [5.649, 2.704, 20.429], [1.084, 6.113, 17.183], [1.426, 1.929, 14.864], [8.485, 7.381, 15.671], [6.91, 5.459, 16.277], [4.734, 2.718, 15.76], [4.674, 2.454, 13.439], [7.696, 9.271, 13.473], [4.664, 4.96, 16.538]]}, "structure_after_r2SCAN": {"cell_angstrom": [10.5, 10.5, 30.0], "elements": "O O O O O O Si Si O Si Si O Si Si O O O Si O O O O O Si O Si O O O O O O Si O O Si Si Si O Si O O O O Si O O O Si O O Si Si Si O Si O O O Si O Si O O O Si O O O Si O O O Hf O Hf O O Hf O O O O O Hf Hf O O O O O O Hf O Hf O O O O Hf O O O O O O Hf Hf Hf Hf O O Hf O O O Hf Hf O O O Hf O O O Hf Hf Hf O Hf O O O Hf Hf O O Hf O O O O O Hf Pr O Pr O O Pr Zr O O O O O Pr Zr O O O O Pr O Pr", "tags": "010010110101110000001111100001100101110110010101000011100010001111111111211221122212122212112112111122211112121122222122212122222121121112112111111111111111111111111", "positions_angstrom": [[6.141, 8.973, 7.627], [2.359, 4.251, 12.809], [9.391, 1.949, 9.386], [10.166, 5.298, 6.58], [0.91, 7.66, 10.132], [6.963, 2.756, 8.739], [8.356, 3.199, 9.499], [1.062, 8.078, 14.115], [1.742, 6.793, 5.808], [4.738, 9.027, 10.838], [8.683, 5.002, 7.187], [6.675, 1.344, 12.708], [3.335, 5.508, 12.448], [2.501, 9.313, 17.586], [5.403, 3.307, 6.781], [3.148, 7.397, 7.985], [1.824, 9.548, 8.31], [3.17, 6.574, 6.581], [3.683, 3.306, 8.759], [4.172, 9.455, 9.376], [4.472, 5.504, 13.515], [2.549, 8.726, 13.978], [6.193, 9.537, 11.336], [3.34, 3.303, 10.322], [6.353, 5.223, 11.025], [0.199, 6.823, 6.331], [8.494, 9.266, 6.903], [4.538, 7.1, 5.852], [6.724, 8.22, 5.331], [0.408, 5.327, 11.444], [8.623, 0.217, 11.421], [7.877, 6.436, 6.965], [0.592, 8.653, 8.897], [1.73, 3.314, 10.483], [10.077, 9.801, 9.38], [9.016, 0.399, 9.875], [0.941, 6.871, 11.523], [2.97, 10.148, 13.279], [7.638, 0.006, 9.141], [7.549, 4.693, 11.955], [2.759, 3.549, 20.231], [3.407, 5.007, 6.832], [8.854, 4.558, 8.76], [2.51, 6.787, 11.995], [5.357, 8.448, 6.27], [1.03, 6.72, 15.016], [4.016, 9.436, 6.612], [4.128, 2.397, 11.314], [8.147, 7.855, 6.121], [7.968, 3.675, 6.501], [6.979, 1.038, 6.793], [7.304, 10.127, 7.614], [0.632, 1.596, 13.789], [5.17, 5.858, 10.202], [3.96, 0.61, 14.146], [4.506, 4.257, 7.748], [0.11, 7.644, 7.733], [5.345, 5.358, 8.661], [6.991, 3.874, 13.305], [3.329, 9.028, 8.06], [9.567, 7.525, 5.353], [6.842, 2.643, 7.129], [8.234, 3.514, 11.067], [9.611, 1.018, 14.058], [0.226, 2.795, 12.662], [7.242, 10.381, 12.272], [4.9, 7.378, 10.615], [0.304, 7.738, 12.698], [3.835, 4.982, 10.817], [1.058, 3.89, 11.85], [8.418, 5.866, 12.523], [9.198, 11.116, 16.72], [9.828, 4.836, 24.467], [7.168, 1.028, 17.401], [8.104, 10.579, 19.174], [9.826, 11.526, 22.941], [4.576, 10.408, 22.654], [8.979, 3.514, 15.176], [4.711, 7.27, 19.988], [4.576, 7.686, 22.455], [4.577, 5.157, 22.645], [6.324, 4.837, 24.464], [7.954, 7.066, 18.805], [8.076, 10.412, 22.648], [8.081, 8.226, 20.445], [6.326, 6.275, 22.935], [9.828, 7.642, 24.406], [9.824, 2.393, 24.418], [5.154, 7.534, 18.077], [1.075, 10.407, 22.65], [0.836, 6.795, 19.109], [2.767, 6.482, 20.79], [1.075, 8.934, 24.038], [0.837, 1.542, 18.489], [2.108, 5.166, 19.247], [8.077, 5.162, 22.652], [7.57, 3.96, 20.117], [2.938, 11.511, 20.74], [6.644, 1.788, 15.579], [4.646, 10.503, 19.907], [4.584, 2.436, 22.457], [8.076, 7.689, 22.452], [2.823, 10.082, 24.468], [6.086, 8.974, 20.244], [1.497, 9.529, 18.902], [9.918, 1.347, 20.812], [6.893, 7.643, 17.159], [1.076, 3.688, 24.043], [8.087, 1.947, 20.215], [4.575, 8.936, 24.041], [9.41, 6.435, 20.847], [1.975, 10.31, 16.463], [9.828, 6.273, 22.935], [2.827, 7.64, 24.41], [1.08, 7.684, 22.452], [9.824, 10.084, 24.465], [2.826, 11.521, 22.94], [-0.409, 10.324, 18.474], [6.325, 7.643, 24.409], [6.326, 10.085, 24.467], [8.077, 2.441, 22.457], [1.273, 2.222, 20.299], [1.078, 5.154, 22.648], [1.615, 0.543, 12.996], [2.827, 4.834, 24.465], [2.827, 6.272, 22.935], [8.075, 8.939, 24.037], [4.578, 3.689, 24.039], [2.829, 2.392, 24.41], [8.975, 5.201, 19.387], [1.072, 2.434, 22.46], [6.219, 1.319, 20.842], [3.411, 8.854, 20.346], [6.326, 11.527, 22.942], [7.968, 2.175, 14.147], [8.363, 2.49, 18.268], [10.051, 8.677, 17.405], [8.076, 3.688, 24.044], [2.456, 7.737, 17.18], [6.221, 6.284, 20.846], [6.33, 2.394, 24.417], [9.928, 9.031, 20.289], [3.927, 9.998, 18.061], [1.407, 8.189, 20.41], [8.184, 5.61, 14.781], [7.002, 9.6, 16.706], [-0.032, 3.124, 16.887], [4.134, 5.325, 18.884], [0.211, 4.042, 19.606], [3.626, 1.386, 16.408], [8.857, 9.554, 15.311], [1.745, 4.992, 17.291], [0.16, 9.197, 14.773], [9.511, 5.4, 17.36], [3.662, 9.604, 11.895], [5.411, 1.459, 18.432], [5.14, 3.724, 20.369], [0.419, 6.912, 17.009], [1.297, 2.222, 15.108], [8.491, 7.621, 15.724], [6.264, 6.121, 16.031], [4.06, 3.53, 15.67], [4.791, 2.825, 13.474], [7.67, 9.651, 13.652], [3.962, 5.72, 16.26]]}, "notes_on_the_results": {"known_limit": "Where our DFT code holds a lanthanide's 4f shell in the core, it uses pslibrary's PAW files with an added f projector. That projector was set by agreement with VASP, so a repeat in VASP isn't wholly independent. "}, "run_times": ["melt and quench of 2 cells with the learned potential PET-MAD, 64 runs (165 atoms): 2,134 to 5,197 s each on 4 vCPUs (AMD EPYC, Intel Xeon).", "r²SCAN relaxation in our DFT code, 128 runs (165 atoms): 143 to 984 s each on 16 vCPUs (AMD EPYC, Intel Xeon).", "HSE06 single point in our DFT code, 4 runs (165 atoms): 661 to 1,002 s each on 16 vCPUs (AMD EPYC, Intel Xeon)."]}